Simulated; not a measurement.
{"formula": "CeSiI", "space_group": "P-3m1", "property": "altermagnetism and spin splitting", "method": {"name": "r²SCAN+rVV10", "program": "dft", "known_error": "Its classing of a given order agreed with a second analysis for all 137 antiferromagnets in our tests, so it is as sure as the calculated order and structure."}, "notes": ["These values belong to the calculated collinear order, which may well not be the real one, and another order would have others.", "In the calculated order, spins are opposed in all of the Ce–Ce pairs at 4.01 Å and in none at 4.16 Å. The real crystal's pattern can be another.", "The values leave out spin–orbit coupling.", "The remaining notes are on the crystal's structure and ground state.", "r²SCAN leaves the 4f electron of trivalent Ce at the Fermi level, which can make an insulator a metal. A partly filled 4f shell has several states in r²SCAN, and a calculation can end in one that is up to 0.1 eV per atom above the lowest.", "Without a U, r²SCAN+rVV10 can turn an insulating oxide or halide with moments into a metal.", "r²SCAN+rVV10 can give a metal moments that are too large, or that the real one lacks, and can choose the wrong order."], "caution": "The crystal's structure or ground state is in some doubt; see the notes after the results.", "structure": {"cell": {"a": 4.156, "c": 11.76}, "sites": [["Ce", "2c", 0, 0, 0.1706], ["Si", "2d", "1/3", "2/3", 0.006], ["I", "2d", "1/3", "2/3", 0.6456]], "relaxed_in": "r²SCAN+rVV10", "starting_structure": "a calculated one from the Materials Project"}, "values": {"is_altermagnet": false, "largest_spin_moment_within_a_sphere_μB": 0.95}, "ground_state": {"method": "r²SCAN+rVV10", "program": "dft", "energy_above_hull_meV_per_atom": 0, "magnetic_order": "antiferromagnetic", "kind_of_order_is_decided_in_this_method": false}, "notes_on_the_results": {"notes": ["It isn't an altermagnet, since an inversion takes one spin's atoms to the other's, which makes the two spins' bands the same at every k-point. None of the orders that were searched is one.", "The remaining notes are on the crystal's structure and ground state.", "The magnetic order is undecided, since the states that were compared may fill their orbitals differently."]}}